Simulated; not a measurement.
{"formula": "Sr2NiGe", "space_group": "R3m", "property": "Bader charges", "method": {"name": "r²SCAN+rVV10, with Bader's analysis of the density", "program": "our DFT code", "known_error": "In our tests on over 100 crystals, our DFT code's and VASP's mean charges of an element differed by 0.01 e in the median, and by about 0.3 e at most, in perchlorates, where our DFT code's match a calculation with all the electrons."}, "notes": ["Sites are numbered by element in the order of the structure's list, and are given only where an element's atoms differ by 0.05 e or more.", "A Bader charge is not an oxidation state: in a salt it's usually smaller, and in an alloy it also counts how the atoms share the space.", "Our own script averages the atoms' charges, and gives any maximum of the density on a bond between two like atoms of a non-metal or metalloid to those atoms.", "Electrons between the atoms, as in an electride, count as an atom's unless the density has a maximum there."], "structure": {"cell": {"a": 4.198, "c": 24.431}, "sites": [["Sr", "3a", 0, 0, 0], ["Sr", "3a", 0, 0, 0.1671], ["Ni", "3a", 0, 0, 0.4168], ["Ge", "3a", 0, 0, 0.7502]], "relaxed_in": "r²SCAN+rVV10", "starting_structure": "a calculated one from the Alexandria database"}, "values": {"mean_charges_e": {"Sr": 0.94, "Ni": -0.74, "Ge": -1.15}, "charges_of_unlike_sites_e": {"Sr1": 0.91, "Sr2": 0.97}, "mean_basin_volumes_Å3": {"Sr": 35.7, "Ni": 22.6, "Ge": 30.3}}, "ground_state": {"method": "r²SCAN+rVV10", "program": "our DFT code", "energy_above_hull_meV_per_atom": 90, "magnetic_order": "none"}, "run_times": {"this_property": ["Our DFT code, r²SCAN+rVV10 single point with Bader charges (4 atoms, 2,048 k-points): 39 s on 4 vCPUs (AMD EPYC)."]}}